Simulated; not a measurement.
{"formula": "LiPbLaSe3", "space_group": "P2_1/m", "property": "band gap", "method": {"name": "HSE06, without phonons or spin–orbit coupling, but for the values that name the coupling", "program": "dft", "known_error": "In our tests on 150 semiconductors to which it gave 1 to 4 eV, HSE06 missed the measured gap by 0.3 eV on average, and was up to about 1 eV too narrow in ionic ones."}, "notes": ["HSE06's band edges were sought on its k-mesh, at points where the ground state's bands lie at or near their edges, and where its own levels pointed to a narrower gap. So a place that symmetry doesn't fix is usually taken from those bands, and is only rough.", "The change that spin–orbit coupling makes to the gap is from HSE06 made self-consistent with it.", "In our tests on 16 gaps under 4 eV, HSE06 with the coupling was 0.2 eV narrower than measured on average, and it can be 1 eV narrower in an ionic crystal.", "Coordinates of k are in the reciprocal axes of the conventional cell."], "structure": {"cell": {"a": 8.867, "b": 4.124, "c": 9.072, "beta": 101.27}, "sites": [["Li", "2e", 0.0924, 0.25, 0.0905], ["Pb", "2e", 0.6565, 0.25, 0.6674], ["La", "2e", 0.1696, 0.25, 0.7232], ["Se", "2e", 0.095, 0.25, 0.3721], ["Se", "2e", 0.5961, 0.25, 0.3363], ["Se", "2e", 0.8018, 0.25, 0.0187]], "relaxed_in": "r²SCAN+rVV10", "starting_structure": "a calculated one from the Alexandria database"}, "values": {"band_gap_eV": 2.15, "gap_type": "indirect", "valence_top_at": "near k = (0.53, 0, −0.27)", "conduction_bottom_at": "Γ", "least_direct_gap_eV": 2.31, "least_direct_gap_at": "near k = (0.55, 0, −0.32)", "band_gap_with_spin_orbit_eV": 2.07, "least_direct_gap_with_spin_orbit_eV": 2.12}, "ground_state": {"method": "r²SCAN+rVV10", "program": "dft", "energy_above_hull_meV_per_atom": 60, "band_gap_eV": 1.87, "band_gap_with_spin_orbit_eV": 1.8, "magnetic_order": "none"}, "run_times": {"this_property": ["HSE06 single point with band energies, 2 runs (12 atoms): 6 s (12 k-points, bands at 2 k-points) and 15 s (36 k-points, bands at 6 k-points) on 16 vCPUs (AMD EPYC).", "HSE06+SOC single point with band energies (12 atoms, 12 k-points, bands at 2 k-points): 67 s on 16 vCPUs (Intel Xeon).", "Together these used 23 vCPU-minutes."]}}